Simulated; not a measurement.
{"fragment": "MoI4", "formula": "MoI4", "covered_by": "O*, 12 in the cell, or 10.7 a nm²", "face": "Mo(110)", "about": "Part of a network of reactions for the thermal atomic layer deposition of Mo on itself. The slab was cut from the crystal at rev-vdW-DF2's lattice (a = 3.149 Å), and is 6.7 Å thick, with its lowest 50% of atoms held. In rev-vdW-DF2's tests of this slab with Cl, CO and an adatom, a finer k-mesh than the energies' moved an energy of adsorption by up to 0.03 eV (1.5%), a wider cell (where the site was the same) by 0.02 eV (0.8%), and more held layers by 0.02 eV (0.9%), where the percentages are of those energies' mean size. ", "method": "Plane-wave PAW DFT in our DFT code. rev-vdW-DF2 made the structures and vibrations, from starts that learned potentials proposed, and r²SCAN+rVV10, optB88-vdW and RPBE are single points on those structures. optB88-vdW is close kin to rev-vdW-DF2, so their agreement shows little. RPBE has no dispersion, so it binds large fragments too weakly, to the slab and to each other. A star marks what is adsorbed. Energies are electronic, with no zero-point energy unless they say so. PET-MAD ran with D3 dispersion. The slab is Mo64, with its lowest 32 atoms held, in a cell of 1.12 nm² by 25 Å, with a dipole correction. Its k-mesh is 2×2 shifted for structures and 3×3 for energies, which are extrapolated from a Gaussian smearing of 0.2 eV. Each energy had a search for lower electronic states. rev-vdW-DF2's also tested for a magnet, and the other methods have spin only where it found one. In a bond or a structure the slab's atoms are marked (s) and the layer's (l), and z is from the slab's highest atom under the layer alone. Atoms count as bonded within 1.22 times the sum of their covalent radii plus 0.1 Å, and hollows of different stacking aren't told apart. Wavenumbers are with the slab held still, so by the reduced mass the stretch of a bond to one of its atoms is too low, by up to about half where that atom is much the lighter. The layer is held still too, so the stretch of a heavy atom's bond to one of its light atoms can be several times too low. The layer's copies are spectators, and whatever the equation names is added to them. Every structure has that same count, which stay whole on the slab but are arranged anew, and its energy is taken against the layer alone, as its own search arranged it, which needn't be the lowest way. What is added can squeeze the spectators into the rest of a small cell, which can cost more than on a wide face at this coverage. Only a metal atom that is added, bare or in a complex, may bond to spectators, and not if one of its ligands is their like. Any other bond to one counts as another species, and so as another step. Whether such a layer would form, or last at a process's temperature, isn't tested here.", "the_layer_alone_in_rev-vdW-DF2": {"copies_by_their_bonds": {"O to 3 Mo": 11, "O to 4 Mo": 1}}, "known_errors": ["Against 9 binding energies of H, O and small molecules on Ru, Rh and Ir, derived from measurements, the mean absolute error was 0.33 eV (29% of the mean size) in rev-vdW-DF2, 0.49 (43%) in r²SCAN+rVV10, 0.33 (29%) in optB88-vdW and 0.29 (25%) in RPBE. In rev-vdW-DF2, all of them were too strong. RPBE's error is mostly that of NH₃ and two alkanes, which it binds too weakly or not at all. In rev-vdW-DF2, 7 differences between them of over 0.2 eV (0.61 on average) were 25% off, and 100% had the right sign. So rev-vdW-DF2 missed our pass mark (0.2 eV and 25%, with differences under 50% off and 85% right in sign). Trends between faces are barely tested. No measured case had a halogen, a precursor or a large ligand, or was on Mo or a compound.", "In all 26 whole reactions that were checked against tabulated enthalpies (of metal halides, carbonyls and RuO₄), all four methods put the way from the gaseous precursor to the film too far uphill, by a mean 1.6 to 1.9 eV a molecule (47% to 57% of the mean size). Their spread doesn't show this error, and how it's shared among the steps is unknown.", "That check is of clean faces. Among spectators only two values were checked, water's binding among O on Ru and CO's barrier to burning among O on Rh (with 0.44 of a layer, against the measured 0.5), and the mean absolute error was 0.18 eV (20% of the mean size) in rev-vdW-DF2, 0.33 (37%) in r²SCAN+rVV10, 0.18 (21%) in optB88-vdW and 0.27 (30%) in RPBE. These are too few for a pass.", "A lower arrangement may exist. A fragment that is no step's reactant has seldom had such a start.", "Of 161 random states and tops on covered faces, a search twice as long from another seed found one lower by over 0.1 eV for 29 (18%), by 1.12 eV at most, and only a higher one for 25. It found one for 1 of the 2 that had none.", "In 14 random cases with no spin in the narrower cells, VASP's r²SCAN+rVV10 gave the saddles' heights over their two ends within 0.008 eV of this program's on average (1.0% of their mean size), and 0.04 eV at worst."], "search": "The learned potential PET-MAD relaxed 56 starts, and then 32 changes to the lowest. The starts brought the free molecule down onto the layer or into a hole in it, so a lower form may lie behind a barrier. Some were set aside, as it broke up (15 starts). Another learned potential relaxed the lowest again. DFT relaxed 5 of the proposed structures.", "reaction": "MoI4(g) → MoI4*", "its_energy_eV": {"covered": {"rev-vdW-DF2": -3.52, "r²SCAN+rVV10": -3.58, "optB88-vdW": -3.28, "RPBE": -0.66, "range": "2.92 eV, 106% of their mean size (0.30 eV without RPBE)", "signs": "agree"}}, "entrance": "PET-MAD pressed the molecule through the layer onto the slab and lifted it off in several ways, and DFT relaxed only the highest point of the lowest one or two, with the height of its centre held and springs that keep its bonds from stretching far, which can raise it. A point whose layer then moved by over 0.8 Å is passed over, so the easiest way in may be lower. It lay 4.5 Å from the slab, and at -0.48 eV against the free molecule in rev-vdW-DF2. So no clear barrier over the gas was seen, but the potential may hide one further in. The layer moved by up to 0.3 Å in that relaxation, so a point further in may lie higher.", "in_rev-vdW-DF2": {"bonded": "Mo to 4 Mo; I to 3 Mo (×2); I to 2 Mo", "bonds_to_the_slab_Å": {"Mo1–Mo(s)": [2.63, 2.65, 2.75, 3.47], "I2–Mo(s)": [2.95, 3.01, 3.4], "I3–Mo(s)": [2.96, 3.16], "I4–Mo(s)": [2.9, 2.94, 3.04]}, "own_bonds_Å": {"Mo1–I2": 2.75, "Mo1–I3": 2.71, "Mo1–I4": 2.83, "Mo1–I5": 2.71}, "bader_charge_e": -0.13, "bader_charges_e": {"Mo1": 0.65, "I2": -0.15, "I3": -0.17, "I4": -0.14, "I5": -0.32}, "work_function_eV": {"the_layer_alone": 5.94, "with_it": 5.51}, "wavenumbers_cm-1": "21 43 59 64 85 88 94 100 106 110 122 130 205 212 230", "to_the_nearest_spectators_Å": ["I3–O(l) 2.96", "I2–O(l) 2.97", "I2–O(l) 2.98"], "structure_Å": "Mo1 0.00 0.00 2.09; I2 -2.69 -0.36 2.51; I3 -0.41 2.63 2.57; I4 2.82 0.03 2.37; I5 0.30 -1.42 4.38; Mo(s) -1.27 -1.01 0.01; Mo(s) -2.06 1.57 -0.22; Mo(s) 1.35 -0.93 0.00; Mo(s) 0.66 1.65 -0.01; Mo(s) -4.00 -1.01 -0.12; Mo(s) -0.26 4.25 -0.14; Mo(s) 4.16 -0.94 -0.02; Mo(s) 3.37 1.66 -0.14; O(l) 2.13 2.65 1.04; O(l) -1.64 -2.73 1.09; O(l) -5.29 -0.06 1.08"}, "notes": ["On the clean face it relaxed to MoI2* + 2 I*."], "doubts": ["Some of these results are doubtful; see the notes after them."], "notes_on_the_results": {"doubts": ["On PET-MAD 15 of 56 starts of MoI4* broke up, so it may split where it reaches the slab, as most of those starts put it in a ready hole in the layer. Its state is only the lowest that stayed whole."]}, "run_times": ["a search for a fragment's layers with the learned potential PET-MAD (89 atoms): 1,288 s on 16 vCPUs (AMD EPYC).", "anneals by molecular dynamics, and relaxations with a learned potential, and not DFT (76 atoms): 125 s on one shared H100.", "relaxations with a learned potential, and not DFT, 2 runs (76 to 81 atoms): 2 s each on one shared H100.", "rev-vdW-DF2 relaxation of a slab in our DFT code, 10 runs (76 to 81 atoms): 40 to 706 s each on 16 vCPUs (AMD EPYC, Intel Xeon).", "rev-vdW-DF2 single point on a slab in our DFT code, with a search for lower electronic states, 7 runs (76 to 81 atoms): 20 to 816 s each on 16 vCPUs (AMD EPYC, Intel Xeon).", "a search for a fragment's poses with the learned potential PET-MAD (69 atoms): 410 s on 16 vCPUs (AMD EPYC).", "a search for a fragment's poses among spectators with the learned potential PET-MAD (81 atoms): 540 s on 16 vCPUs (AMD EPYC).", "r²SCAN+rVV10 single point on a slab in our DFT code, with a search for lower electronic states, 4 runs (76 to 81 atoms): 150 to 1,013 s each on 16 vCPUs (AMD EPYC, Intel Xeon).", "optB88-vdW single point on a slab in our DFT code, with a search for lower electronic states, 4 runs (76 to 81 atoms): 54 to 611 s each on 16 vCPUs (AMD EPYC, Intel Xeon).", "RPBE single point on a slab in our DFT code, with a search for lower electronic states, 4 runs (76 to 81 atoms): 35 to 331 s each on 16 vCPUs (AMD EPYC).", "rev-vdW-DF2 force constants of an adsorbate by finite differences in our DFT code (81 atoms): 602 s on 16 vCPUs (Intel Xeon).", "rev-vdW-DF2 relaxation with a molecule's height held in our DFT code, with the learned potential PET-MAD choosing the steps, 2 runs (81 atoms): 315 to 658 s each on 16 vCPUs (AMD EPYC)."]}